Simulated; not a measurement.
{"formula": "YSc2Zr", "space_group": "Amm2", "property": "relaxed structure and formation energy", "method": {"name": "r²SCAN", "program": "dft", "known_error": "On alloys and other crystals with few anions or none in our tests, it missed measured formation enthalpies by 0.05 eV per atom and volumes by 1.5% on average. Its competing phases and elements may have used any of our builds. Put on one zero, their energies agreed within 0.13 meV per atom in nine of ten, but about one magnetic run in fifty ended in another state."}, "notes": ["A learned potential took the relaxation's first steps, and DFT finished it. No distortion of lower symmetry was looked for, except any that an order of spins or orbitals brings, so the crystal may be unstable against one.", "The hull is built from a list of measured and predicted phases of these elements, in the same method. Most of those were relaxed by a learned potential and then loosely by DFT, which in a few left the potential's cell as it was.", "In our tests the cohesive energies of 22 transition metals missed by 0.4 eV per atom on average, and a compound carries its elements' errors in proportion.", "The states at the Fermi level are averaged over about 0.1 eV.", "A label such as Sc1 counts that element's sites, in the structure's order.", "The formation energy is relative to hcp Y (ferromagnetic in r²SCAN, unlike the real metal; the moments lower that metal by about 40 meV per Y atom), hcp Sc (ferromagnetic in r²SCAN, unlike the real metal; the moments lower that metal by about 40 meV per Sc atom) and ω-Zr (lower in r²SCAN than its usual form).", "Our list of phases has no other structure of this formula, so none was compared."], "structure": {"cell": {"a": 5.123, "b": 3.274, "c": 12.416}, "sites": [["Y", "2a", 0, 0, 0], ["Sc", "2a", 0, 0, 0.2554], ["Sc", "2b", 0.5, 0, 0.3814], ["Zr", "2b", 0.5, 0, 0.6568]], "relaxed_in": "r²SCAN", "before_relaxation": {"source": "a calculated one from the Alexandria database", "space_group": "Amm2", "cell": {"a": 5.102, "b": 3.263, "c": 12.333}, "sites": [["Y", "2a", 0, 0, 0], ["Sc", "2a", 0, 0, 0.2558], ["Sc", "2b", 0.5, 0, 0.383], ["Zr", "2b", 0.5, 0, 0.6571]]}}, "values": {"formation_energy_eV_per_atom": 0.087, "energy_above_hull_meV_per_atom": 92, "cohesive_energy_eV_per_atom": 4.38, "band_gap_eV": 0.0, "states_at_fermi_level_per_eV_per_atom": 1.36, "unenhanced_sommerfeld_coefficient_mJ_per_K2_per_mol_of_atoms": 3.2, "density_g_per_cm3": 4.31, "volume_Å3_per_atom": 26.03, "magnetic_order": "none", "dimensions_of_bonding": 3, "is_polar": true, "nearest_neighbours_Å": {"Sc–Sc": 3.0, "Y–Sc": 3.17, "Sc–Zr": 3.23}, "neighbours": {"Y": "7 Sc (1 at 3.17, 4 at 3.38 and 2 at 3.45 Å), 2 Y at 3.27 Å and 4 Zr at 3.61 Å", "Sc1": "4 Sc (2 at 3.00 and 2 at 3.27 Å), 3 Y (1 at 3.17 and 2 at 3.45 Å) and 4 Zr at 3.28 Å", "Sc2": "4 Sc (2 at 3.00 and 2 at 3.27 Å), 3 Zr (2 at 3.23 and 1 at 3.42 Å) and 4 Y at 3.38 Å", "Zr": "7 Sc (2 at 3.23, 4 at 3.28 and 1 at 3.42 Å), 2 Zr at 3.27 Å and 4 Y at 3.61 Å"}, "lowest_mixture_of_other_formulas": [{"formula": "Sc", "share_of_atoms": 0.469}, {"formula": "ScZr8", "space_group": "P6/mmm", "share_of_atoms": 0.281, "formation_energy_eV_per_atom": -0.02, "structure_is_by_analogy": true}, {"formula": "Y", "share_of_atoms": 0.25}], "energy_above_that_mixture_meV_per_atom": 92}, "notes_on_the_results": {"notes": ["No lower state came from starting with parallel or opposed spins."]}, "run_times": {"relaxation_and_ground_state": ["The learned potential PET-MAD, first guess at the structure, which DFT may not use (4 atoms): 10 s on 4 vCPUs (AMD EPYC).", "r²SCAN single point, 11 runs (4 atoms): from 14 s (360 k-points, light settings) to 60 s (360 k-points, spin-polarised, light settings) on 4 vCPUs (Intel Xeon), summing to 7.0 min.", "r²SCAN relaxation (4 atoms, 360 k-points, 5 steps): 39 s on 4 vCPUs (Intel Xeon).", "r²SCAN relaxation (4 atoms, 2,058 k-points, 4 steps): 35 s on 16 vCPUs (Intel Xeon).", "r²SCAN single point with band energies (4 atoms, 480 k-points, bands at 374 k-points): 37 s on 4 vCPUs (Intel Xeon).", "Together these used 43 vCPU-minutes."]}}